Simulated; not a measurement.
{"formula": "MnGa2Se4", "space_group": "I-42m", "property": "dielectric response", "method": {"name": "r²SCAN finite displacements for the vibrations and the Born charges, by forces and Berry phases, and PBEsol+U (U = 3.9 eV on Mn) perturbation theory for the electronic permittivity, at 0 K, in its magnetic order", "program": "dft", "known_error": "In our tests on magnetic insulators, nearly all with a U, PBEsol's electronic permittivity on its own structures was typically 17% above the measured one (17 crystals, whose mean errors ran from 5 to 40%), and in CrN, where it stood in as it does here, both permittivities were about 35% above those of one measured film."}, "notes": ["The indices and the reflectance, at normal incidence, hold well below the gap and above the vibrations, and the polarisability is by Clausius and Mossotti's relation. A single permittivity is a mean over directions, and the single index and the reflectance follow from the mean electronic permittivity. The principal indices are listed lowest first, and the birefringence is their spread.", "Tensors have x along a and y in the plane of a and b, and a Born tensor is that of the atom at its site's listed position, with a row for each direction of the field.", "The listed frequencies are harmonic, at Γ and transverse, with each degenerate set given once. Stability away from Γ wasn't calculated.", "The static permittivity is for a cell that keeps its shape, so it leaves out any part from a piezoelectric strain.", "The remaining notes are on the crystal's structure and ground state.", "A real form can lie above another if it is made at high pressure or temperature. DFT can also misrank two forms, as r²SCAN puts rutile above anatase, and hcp Co above bcc.", "r²SCAN can choose the wrong magnetic order, or give one to a crystal that really has none."], "caution": "Some of these results are doubtful; see the notes after them.", "structure": {"cell": {"a": 5.469, "c": 11.677}, "sites": [["Mn", "2a", 0, 0, 0], ["Ga", "4d", 0, 0.5, 0.25], ["Se", "8i", 0.232, 0.232, 0.3755]], "relaxed_in": "r²SCAN", "starting_structure": "a calculated one from the Materials Project"}, "values": {"static_permittivity": 10.4, "electronic_permittivity": 7.41, "ionic_permittivity": 2.96, "refractive_index": 2.72, "principal_refractive_indices": [2.687, 2.741, 2.741], "birefringence": 0.054, "reflectance_below_the_gap": 0.214, "electronic_polarisability_Å3_per_formula_unit": 28.4, "static_permittivity_tensor": [[10.8, 0, 0], [0, 10.8, 0], [0, 0, 9.62]], "electronic_permittivity_tensor": [[7.51, 0, 0], [0, 7.51, 0], [0, 0, 7.22]], "born_charges_e": [{"site": "Mn", "mean": 1.91, "tensor": [[1.58, 0, 0], [0, 1.58, 0], [0, 0, 2.56]]}, {"site": "Ga", "mean": 2.65, "tensor": [[2.88, -0.39, 0], [0.39, 2.88, 0], [0, 0, 2.19]]}, {"site": "Se", "mean": -1.8, "tensor": [[-1.84, 0.66, -0.33], [0.66, -1.84, -0.33], [-0.36, -0.36, -1.73]]}], "infrared_active_frequencies_cm-1": [78, 107, 115, 216, 219, 220, 227, 270], "permittivity_that_each_adds": [0.26, 0.02, 0.16, 1.39, 0.37, 0.21, 0.28, 0.27], "other_optical_frequencies_cm-1": [90, 136, 190, 194, 236], "highest_polar_longitudinal_frequency_cm-1": 289}, "measured": ["Measured on Mn(GaSe2)2 (I-4): highest zone-centre phonon 255.3 cm⁻¹ (single crystal, 295 K, polarised Raman)."], "ground_state": {"method": "r²SCAN", "program": "dft", "energy_above_hull_meV_per_atom": 12, "magnetic_order": "antiferromagnetic"}, "notes_on_the_results": {"notes": ["Perturbation theory here doesn't take r²SCAN with spin, so the electronic permittivity is PBEsol+U's, on the same structure. HSE06 gave no electronic permittivity. The response to a field didn't converge with the k-points of our usual mesh, and no finer one was run. So PBEsol stood in for HSE06, with a U of 3.9 eV on Mn. In our tests PBEsol+U's value was 8 to 34% above HSE06's in seven magnets, and 81% in one with a narrow gap, so it doesn't compare well with another crystal's in HSE06.", "Of the 2.96 that the ions add to the mean permittivity, 1.39 comes from the vibration at 216 cm⁻¹ (kinetic energy 38% Ga, 33% Se and 29% Mn), 0.37 from that at 219 cm⁻¹ (55% Mn and 45% Se) and 0.28 from that at 227 cm⁻¹ (59% Ga and 38% Se). The lowest vibration that adds 0.1 or more is at 78 cm⁻¹ (57% Se, 23% Ga and 20% Mn), and adds 0.26. The polar vibrations' mean frequency, weighted by what each adds and taken over inverse squares, is 166 cm⁻¹.", "The lowest optical vibration's kinetic energy is 57% Se, 23% Ga and 20% Mn, and the highest one's 72% Ga and 26% Se.", "With so narrow a gap the electronic permittivity can be far off.", "For comparison, the crystal was relaxed again and calculated wholly in PBEsol, with a U of 3.9 eV on Mn. Its volume there is 1.8% smaller. That gives a mean electronic permittivity of 7.64 and a static one of 10.5, with the lowest vibration at 73 cm⁻¹. That relaxation, and any run in PBEsol with phonons or Berry phases, count in this record's times, but not in its values.", "The remaining notes are on the crystal's structure and ground state.", "The crystal lies 12 meV per atom above another structure of this formula, a measured one (COD 7222755) in space group I-4.", "Without a U, the gap in r²SCAN of a compound with moments on an open d shell can be several times too narrow."]}, "run_times": {"this_property": ["r²SCAN finite-difference Γ-point phonons with their ground state (14 atoms, 64 k-points, spin-polarised): 3.5 min on 16 vCPUs (AMD EPYC).", "r²SCAN single point with Berry-phase polarisation, 6 runs (14 atoms, 196 k-points, spin-polarised): 72 s to 5.3 min each on 16 vCPUs (AMD EPYC), summing to 15 min.", "r²SCAN single point with Berry-phase polarisation, 3 runs (14 atoms, 196 k-points, spin-polarised): 18 to 25 s each on one H100 GPU, summing to 65 s.", "HSE06 single point (14 atoms, 32 k-points, spin-polarised): 34 s on 16 vCPUs (AMD EPYC).", "HSE06 DFPT permittivity and Born charges with their ground state (14 atoms, 32 k-points, spin-polarised): 17 min on 32 vCPUs (AMD EPYC).", "PBEsol+U single point, 2 runs (14 atoms, spin-polarised): 14 s (32 k-points) and 34 s (128 k-points) on 4 vCPUs (Intel Xeon 6975P-C).", "PBEsol+U single point (14 atoms, 128 k-points, spin-polarised): 13 s on 16 vCPUs (Intel Xeon).", "PBEsol+U single point with band energies, 4 runs (14 atoms, 128 k-points, spin-polarised): from 34 s (bands at 22 k-points) to 94 s (bands at 23 k-points) on 4 vCPUs, summing to 4.9 min.", "PBEsol+U single point with band energies (14 atoms, 128 k-points, bands at 9 k-points, spin-polarised): 4 s on one H100 GPU.", "PBEsol+U DFPT permittivity and Born charges with their ground state, 2 runs (14 atoms, spin-polarised): 4.4 min (64 k-points, 240-point k-mesh for the field's response in a reduced basis) and 10 min (294 k-points, 2,048-point k-mesh for the field's response in a reduced basis) on one H100 GPU.", "PBEsol+U DFPT permittivity and Born charges with their ground state (14 atoms, 294 k-points, 1,176-point k-mesh for the field's response in a reduced basis, spin-polarised): 24 min on 32 vCPUs (Intel Xeon).", "PBEsol+U relaxation (14 atoms, 64 k-points, spin-polarised, 6 steps): 36 s on 4 vCPUs (AMD EPYC 9R14).", "PBEsol+U DFPT Γ-point phonons, permittivity and Born charges with their ground state (14 atoms, 64 k-points, 240-point k-mesh for the field's response in a reduced basis, spin-polarised): 4.9 min on one H100 GPU.", "Together these used 28 vCPU-hours and 21 min of an H100."]}}